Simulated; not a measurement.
{"formula": "Sr3Rh2Cu", "space_group": "R-3c", "property": "orbital make-up of the electronic states", "method": {"name": "r²SCAN, with Löwdin's projections of the states", "program": "our DFT code", "known_error": "In our tests on 61 crystals, our DFT code and VASP agreed within 0.05 eV on a centre and 1 point on a share nine times in ten, but another choice of orbitals often changes a share by 10 to 60% of itself, and typically moves a centre by 0.1 eV, or by 0.3 for an early metal's d and 0.7 for a metal's p."}, "notes": ["Our DFT code projects the states on free atoms' orbitals, made orthogonal by Löwdin's method, and our own script averages over energy, so counts and shares are approximate.", "A shell's centre is the mean energy of the middle 80% of its filled states, over all its element's atoms, and its marks are the means around their 10% and 90% points. Its count includes its share of the bonds, so a formally empty shell has one too.", "Energies are from the Fermi level, and states are counted down to −12 eV. A shell may have gaps between its marks, so its centre is a mean and needn't be a level. Weight in a distant band can pull a mark far out, and the centre too.", "Densities of states are of both spins, and are converged to about 5%, except beside narrow peaks and in dips. Those at the Fermi level are averaged over about 0.1 eV, so beside a steep edge they take in its tail.", "The rest of the states lies in shells that aren't named, such as most elements' outer s, or in no orbital, as between the atoms. Most metals' empty p shells aren't projected on, so their neighbours' counts and shares take in part of that weight.", "The empty d shell of Sr is projected on for the shares, and not for the counts.", "The d shell of Sr is wide enough to take in part of the neighbours' states, so its weight at the Fermi level can be too high."], "values": {"filled_shells": {"Rh 4d": {"electrons_per_atom": 8.9, "centre_eV": -1.59, "lower_mark_eV": -2.8, "upper_mark_eV": -0.6}, "Cu 3d": {"electrons_per_atom": 9.8, "centre_eV": -2.72, "lower_mark_eV": -3.2, "upper_mark_eV": -1.7}}, "states_at_the_fermi_level_per_eV_per_atom": 0.61, "mean_states_per_eV_per_atom_in_ranges_from_the_fermi_level": {"−1.5 to 0 eV": 1.34, "−0.3 to 0 eV": 0.69, "0 to 0.3 eV": 0.5, "0 to 1.5 eV": 0.49}, "shares_at_the_fermi_level_percent": {"Rh 4d": 51, "Sr 4d": 26, "Cu 3d": 7, "the rest": 17}, "states_at_the_fermi_level_per_eV_per_atom_of_its_element": {"Sr 4d": 0.31, "Rh 4d": 0.92, "Cu 3d": 0.26}}, "structure": {"cell": {"a": 8.646, "c": 14.92}, "sites": [["Sr", "18e", 0.3266, 0, 0.25], ["Rh", "12c", 0, 0, 0.1638], ["Cu", "6b", 0, 0, 0]], "relaxed_in": "r²SCAN", "starting_structure": "a calculated one from the Alexandria database"}, "ground_state": {"method": "r²SCAN", "program": "our DFT code", "energy_above_hull_meV_per_atom": 52, "magnetic_order": "none"}, "notes_on_the_results": {"notes": ["Within 1.5 eV of the Fermi level the density of states, per eV and atom and averaged over about 0.1 eV, is highest (3.41) at −1.20 eV. It stays above half of that from −1.43 to −1.02 eV. Within 1.5 eV of the Fermi level it is lowest (0.21) at +0.40 eV."]}, "run_times": {"this_property": ["Our DFT code, r²SCAN single point with density of states, 2 runs (12 atoms, 6×6×6 k-mesh, 10×10×10 k-mesh for the density of states): 32 to 36 s each on 16 vCPUs (AMD EPYC).", "Of these, the runs added for the analysis of the shells (methods run: r²SCAN) used 9.6 vCPU-minutes.", "Of these, the runs added for the analysis of the Fermi level (methods run: r²SCAN) used 8.5 vCPU-minutes.", "A calculation may also rest on runs that weren't added for it."]}}